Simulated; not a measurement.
{"formula": "CsV4S8", "space_group": "C2", "property": "refractive index and optical absorption", "method": {"name": "r²SCAN by independent particles, moved to HSE06's gap, without excitons, local fields, phonons or spin–orbit coupling", "program": "dft", "known_error": "We have no test on magnets, and in our tests on 54 other crystals with direct gaps over 1.2 eV, it missed the refractive index measured below the gap by 3% on average."}, "notes": ["HSE06 can open a false gap in a magnetic chalcogenide, pnictide or intermetallic compound of V, Cr, Fe, Co or Ni that is really a metal, or make a real gap far too wide: in one of our tests three times the measured one.", "The onsets share the error of HSE06's gap. In our tests on 44 magnetic insulators of 3d metals, HSE06 missed the measured gap, mostly an edge of absorption, by 0.7 eV on average, and was usually too wide.", "Coordinates of k are in the reciprocal axes of the conventional cell.", "The remaining notes are on the crystal's structure and ground state.", "r²SCAN can choose the wrong magnetic order, or give one to a crystal that really has none."], "caution": "Some of these results are doubtful; see the notes after them.", "structure": {"cell": {"a": 11.599, "b": 6.67, "c": 9.542, "beta": 114.41}, "sites": [["Cs", "2a", 0, 0, 0], ["V", "2b", 0, 0.4563, 0.5], ["V", "2b", 0, 0.9139, 0.5], ["V", "4c", 0.2373, 0.6893, 0.5129], ["S", "4c", 0.0255, 0.6836, 0.3288], ["S", "4c", 0.0374, 0.1851, 0.3545], ["S", "4c", 0.2198, 0.4241, 0.6586], ["S", "4c", 0.2208, 0.9351, 0.6638]], "relaxed_in": "r²SCAN", "starting_structure": "a calculated one from the Alexandria database"}, "values": {"refractive_index_at_long_wavelengths": 3.44, "electronic_permittivity": 12.4, "refractive_index_at_589_nm": 2.32, "refractive_index_at_589_nm_by_polarisation": {"at 6° from a": 2.01, "along b": 2.45, "nearly perpendicular to the ab plane": 2.48}, "birefringence_at_long_wavelengths": 1.837, "birefringence_at_589_nm": 0.468, "abbe_number": null, "onset_of_direct_absorption_at_1_per_μm_eV": 0.61, "onset_above_band_gap_eV": 0.03, "onset_of_direct_absorption_at_10_per_μm_eV": 0.8, "direct_absorption_at_589_nm_per_μm": 32, "efficiency_of_an_ideal_solar_cell_0.5_μm_thick_by_direct_absorption_percent": 17.8}, "ground_state": {"method": "r²SCAN", "program": "dft", "energy_above_hull_meV_per_atom": 0, "magnetic_order": "ferromagnetic", "kind_of_order_is_decided_in_this_method": false}, "notes_on_the_results": {"notes": ["Every transition is moved up by 0.39 eV, which makes the least direct gap 0.61 eV, as in HSE06. The band gap in HSE06 is 0.58 eV, and without phonons nothing is absorbed between the two.", "The transition across r²SCAN's least direct gap, at the zone-boundary point k = (0, 0, 0.5), is weak: its Kane energy 2|p|²/m is 0.30 eV, as a mean over polarisations. The first transition at that point whose mean Kane energy is 1 eV or more lies 1.17 eV higher.", "Some polarisation reaches 1 per μm at 0.61 eV, and at 1.50 eV all of them do, a spread of 0.90 eV. The first polarisation lies along b and the last perpendicular to the ab plane, 90° apart.", "Up to 8 eV, the mean ε₂, smoothed by 0.1 eV, has 5 peaks, of which the lowest in energy and the most prominent are 6.8 at 0.8 eV, 11 at 1.2 eV, 8.8 at 1.9 eV and 7.7 at 4.6 eV.", "Light of 589 nm lies above the direct gap, so the index there is the real part of a complex one, which we haven't tested and which can change fast with the wavelength. The mean index doesn't rise from 656 nm to 486, where it is 3.13 and 2.55, so it has no Abbe number.", "The mean indices, the absorption, its onsets and the efficiency are from n and k averaged over the three principal polarisations, whose permittivities are the eigenvalues of the complex tensor. The electronic permittivity is the mean of those eigenvalues in the static limit, and so needn't be the mean index squared. At 589 nm the three polarisations have indices of 2.02, 2.45 and 2.47, and coefficients 4πk/λ of 55, 40 and 2.0 per μm. The onsets that are given for single polarisations are for linear ones, which needn't be these. Where the polarisations differ much, a real film or powder can be far from their mean, depending on its grains' size and orientation. Strong transitions at lower photon energies push at least one polarisation's ε₁ near or below zero there. Local fields and those transitions' lifetimes would move and weaken that resonance, so the values at this wavelength are only rough.", "Sunlight (AM1.5G) offers 63.2 mA/cm² above the band gap of 0.58 eV, of which a film 500 nm thick on a mirror, with no reflection at its front, absorbs 61.7. With only the radiative loss of a perfect absorber with that gap, a film's efficiency would be 17.8%. That is as uncertain as the absorption near the edge.", "The shift exceeds the gap that it corrects, so the strength of the absorption near the edge is uncertain. Where that absorption is strong, the index is uncertain too, even at long wavelengths. In a magnet one shift for all transitions is crude, and those within an ion's own shell, which colour many such crystals, are missing.", "The remaining notes are on the crystal's structure and ground state.", "The crystal's relaxation began in space group R-3m with 13 atoms in the primitive cell, and didn't keep that symmetry.", "The magnetic order is undecided, since an order that lay near or below parallel spins in rougher runs has no final run on this structure.", "Calculated moments can open a gap as narrow as this crystal's in one that is really a metal, as r²SCAN's do in TaSe₂, though a real gap may also be wider."]}, "run_times": {"this_property": ["HSE06 single point with band energies, 2 runs (13 atoms, 18 k-points, bands at 5 k-points, spin-polarised): 2.2 to 4.3 min each on 16 vCPUs (Intel Xeon).", "PBEsol+U single point (13 atoms, 12 k-points, spin-polarised): 31 s on 4 vCPUs (Intel Xeon).", "PBEsol+U single point, 5 runs (13 atoms, 12 k-points, spin-polarised): 4 s to 2.0 min each on 16 vCPUs (Intel Xeon), summing to 4.2 min.", "PBEsol+U search for the lowest filling of the orbitals (13 atoms, 12 k-points, spin-polarised, light settings): 1.8 min on 4 vCPUs (Intel Xeon).", "HSE06 single point with band energies (13 atoms, 18 k-points, bands at 5 k-points, spin-polarised): 8.7 min on 16 vCPUs (Intel Xeon).", "r²SCAN single point with independent-particle optics, 2 runs (13 atoms, 144 k-points, spin-polarised): 4.0 min (1 k-point for the optics, 37 empty bands) and 67 min (81 empty bands, k·p interpolation between the k-points) on 4 vCPUs (Intel Xeon).", "Together these used 10 vCPU-hours."]}}